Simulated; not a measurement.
{"formula": "Li2YbNb2O7", "space_group": "Imm2", "property": "relaxed structure and formation energy", "method": {"name": "r²SCAN", "program": "dft", "known_error": "On oxides and halides in our tests, it missed measured formation enthalpies by 0.07 eV per atom and volumes by 1% on average. Its competing phases and elements may have used any of our builds. Put on one zero, their energies agreed within 0.13 meV per atom in nine of ten, but about one magnetic run in fifty ended in another state."}, "notes": ["The values with spin–orbit coupling rest on a further run, with no atom moved and the spins started along c. All the others leave it out.", "The hull is built from a list of measured and predicted phases of these elements, in the same method. Most of those were relaxed by a learned potential and then loosely by DFT, which in a few left the potential's cell as it was.", "In our tests the cohesive energies of 22 transition metals missed by 0.4 eV per atom on average, and a compound carries its elements' errors in proportion.", "A label such as O1 counts that element's sites, in the structure's order.", "The formation energy is relative to bcc Li, fcc Yb, bcc Nb and O₂ molecules.", "Our list of phases has no other structure of this formula, so none was compared.", "r²SCAN binds trivalent Yb too weakly, by about 0.6 eV for each Yb atom beyond its usual error, and divalent YbCl₂ by 0.4, in our tests against measurement. It also puts Yb's filled 4f levels too high, which narrows the gap of a compound of divalent Yb or closes it.", "Without a U, r²SCAN can turn an insulating oxide or halide with moments into a metal.", "r²SCAN can give a metal moments that are too large, or that the real one lacks, and can choose the wrong order."], "caution": "Some of these results are doubtful; see the notes after them.", "values": {"formation_energy_eV_per_atom": -2.891, "energy_above_hull_meV_per_atom": 52, "cohesive_energy_eV_per_atom": 6.05, "band_gap_eV": 0.0, "states_at_fermi_level_per_eV_per_atom": null, "unenhanced_sommerfeld_coefficient_mJ_per_K2_per_mol_of_atoms": null, "density_g_per_cm3": 5.73, "volume_Å3_per_atom": 11.7, "magnetic_order": "ferromagnetic", "kind_of_order_is_decided_in_this_method": false, "net_moment_μB_per_formula_unit": 0.25, "formation_energy_with_spin_orbit_eV_per_atom": -2.892, "band_gap_with_spin_orbit_eV": 0.0, "states_at_fermi_level_with_spin_orbit_per_eV_per_atom": null, "dimensions_of_bonding": 3, "is_polar": true, "nearest_neighbours_Å": {"Nb–O": 1.87, "Li–O": 2.03, "Yb–O": 2.44}, "neighbours": {"Li": "6 O (4 at 2.03 to 2.07 and 2 at 2.61 to 2.80 Å) and 4 Li at 2.79 Å", "Yb": "12 O at 2.44 to 3.15 Å [YbO₁₂ cuboctahedron]", "Nb": "6 O at 1.87 to 2.07 Å [NbO₆ octahedron, uneven bonds, angles 77 to 99°]", "O1": "2 Nb at 2.07 Å (167° apart) and 4 Yb (2 at 2.47 and 2 at 3.15 Å)", "O2": "2 Nb at 1.98 Å (163° apart), 2 Yb at 2.44 and 2.88 Å and 1 Li at 2.80 Å", "O3": "1 Nb at 1.87 Å and 4 Li (1 at 2.03, 2 at 2.06 and 1 at 2.07 Å)", "O4": "2 Nb at 1.93 and 2.06 Å (168° apart), 1 Li at 2.61 Å and 2 Yb at 2.71 Å"}, "shortest_distances_of_other_pairs_Å": {"Li–Nb": 3.06, "Yb–Nb": 3.33, "Yb–Yb": 3.93, "Nb–Nb": 3.93}, "lowest_mixture_of_other_formulas": [{"formula": "YbNbO4", "space_group": "C2/c", "share_of_atoms": 0.5, "formation_energy_eV_per_atom": -3.265, "structure_is_from": "the Materials Project"}, {"formula": "Li3NbO4", "space_group": "I-43m", "share_of_atoms": 0.333, "formation_energy_eV_per_atom": -2.628, "structure_is_from": "the Materials Project"}, {"formula": "LiNbO2", "space_group": "P6_3/mmc", "share_of_atoms": 0.167, "formation_energy_eV_per_atom": -2.607, "structure_is_from": "the Materials Project"}], "energy_above_that_mixture_meV_per_atom": 52}, "structure": {"cell": {"a": 3.925, "b": 18.039, "c": 3.965}, "sites": [["Li", "4d", 0, 0.2534, 0], ["Yb", "2a", 0, 0, 0.4178], ["Nb", "4d", 0, 0.386, 0.4804], ["O", "2b", 0, 0.5, 0.5401], ["O", "4d", 0, 0.098, -0.0077], ["O", "4d", 0, 0.2822, 0.5043], ["O", "4d", 0, 0.398, -0.0027]], "relaxed_in": "r²SCAN", "before_relaxation": {"source": "a calculated one from the Alexandria database", "space_group": "Imm2", "cell": {"a": 3.938, "b": 18.104, "c": 4.112}, "sites": [["Li", "4d", 0, 0.2564, 0], ["Yb", "2a", 0, 0, 0.3877], ["Nb", "4d", 0, 0.3871, 0.4622], ["O", "2b", 0, 0.5, 0.5596], ["O", "4d", 0, 0.0992, 0.0218], ["O", "4d", 0, 0.2824, 0.5078], ["O", "4d", 0, 0.3968, 0.0081]]}}, "notes_on_the_results": {"notes": ["DFT reaches this structure both by itself and after a learned potential has taken the relaxation's first steps. No distortion of lower symmetry was looked for, except any that an order of spins or orbitals brings, so the crystal may be unstable against one.", "Through its 6 O, Li shares edges with 4 Li and 4 Nb, and corners with 4 Li (Li–O–Li 144 to 151°) and 4 Yb. Through its 12 O, Yb shares faces with 4 Yb and 8 Nb, and corners with 8 Li and 4 Yb. Through its 6 O, Nb shares faces with 4 Yb, edges with 4 Li, and corners with 5 Nb (Nb–O–Nb 163 to 168°).", "The magnetic order is undecided, since the lowest states are too close to rank with confidence.", "Spin–orbit coupling takes its largest spin moment from 0.30 to 0.19 μB.", "No value is given for the states at the Fermi level or the Sommerfeld coefficient, since the states vary too steeply with energy there for an average to describe them."]}, "run_times": {"relaxation_and_ground_state": ["The learned potential PET-MAD, first guess at the structure, which DFT may not use (12 atoms): 11 s on 4 vCPUs (AMD EPYC).", "r²SCAN single point, 10 runs: from 11 s (12 atoms, 144 k-points, light settings) to 40 s (24 atoms, 64 k-points, spin-polarised, light settings) on 4 vCPUs (Intel Xeon), summing to 4.1 min.", "r²SCAN single point, 5 runs (spin-polarised): from 20 s (24 atoms, 120 k-points, light settings) to 30 s (24 atoms, 320 k-points) on 16 vCPUs, summing to 2.0 min.", "r²SCAN relaxation, 4 runs (spin-polarised): from 10 s (12 atoms, 100 k-points, 6 steps) to 1.7 min (24 atoms, 320 k-points, 6 steps) on 16 vCPUs, summing to 3.0 min.", "r²SCAN single point with band energies (12 atoms, 640 k-points, bands at 282 k-points, spin-polarised): 46 s on 16 vCPUs (Intel Xeon).", "r²SCAN single point with density of states (12 atoms, 144 k-points, 1,152-point k-mesh for the density of states, spin-polarised): 22 s on 16 vCPUs (Intel Xeon).", "r²SCAN+SOC single point with density of states (12 atoms, 144 k-points, 1,152-point k-mesh for the density of states): 33 s on 16 vCPUs (AMD EPYC).", "Together these used 2.1 vCPU-hours."]}}